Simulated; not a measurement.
{"formula": "Nb14WMo", "space_group": "Cmmm", "property": "electric field gradients and quadrupole couplings", "method": {"name": "r²SCAN", "program": "dft", "known_error": "In our tests on 74 crystals, 83 quadrupole couplings of various elements lay typically 10% from the measured ones, and within 25% four times in five, though small ones can be far off."}, "notes": ["The gradients are for atoms at rest. Vzz is the tensor's principal value of largest size. A coupling is the size of eQVzz/h, for the isotope's tabulated quadrupole moment Q (Stone, IAEA, INDC(NDS)-0833, 2021). A site's number counts its element's sites in the structure's order.", "Spin–orbit coupling is left out, which can move the gradients at and beside W. In our tests it moved some heavy elements' by next to nothing, and Bi's in Bi₂Se₃ by over half.", "We haven't compared a gradient at W with measurement, so the known error doesn't cover it."], "caution": "Some of these results are doubtful; see the notes after them.", "structure": {"cell": {"a": 6.551, "b": 9.289, "c": 9.305}, "sites": [["Nb", "2a", 0, 0, 0], ["Nb", "2b", 0.5, 0, 0], ["Nb", "4e", 0.25, 0.25, 0], ["Nb", "4f", 0.25, 0.25, 0.5], ["Nb", "8n", 0, 0.2511, 0.2488], ["Nb", "8o", 0.249, 0, 0.2599], ["W", "2c", 0.5, 0, 0.5], ["Mo", "2d", 0, 0, 0.5]], "relaxed_in": "r²SCAN", "starting_structure": "a calculated one from the Alexandria database"}, "values": {"sites": {"Nb1": {"Vzz_1e21_V_per_m2": -1.28, "asymmetry": 0.45, "Vzz_axis": "along c", "isotope": "93Nb", "quadrupole_coupling_size_MHz": 9.94, "highest_NQR_line_MHz": 1.63}, "Nb2": {"Vzz_1e21_V_per_m2": -1.33, "asymmetry": 0.49, "Vzz_axis": "along c", "isotope": "93Nb", "quadrupole_coupling_size_MHz": 10.3, "highest_NQR_line_MHz": 1.69}, "Nb3": {"Vzz_1e21_V_per_m2": 1.16, "asymmetry": 0.57, "Vzz_axis": "along b", "isotope": "93Nb", "quadrupole_coupling_size_MHz": 9.01, "highest_NQR_line_MHz": 1.46}, "Nb4": {"Vzz_1e21_V_per_m2": -4.49, "asymmetry": 0.57, "Vzz_axis": "at 23° to its shortest bond (to W)", "isotope": "93Nb", "quadrupole_coupling_size_MHz": 34.8, "highest_NQR_line_MHz": 5.64}, "Nb5": {"Vzz_1e21_V_per_m2": -0.32, "asymmetry": 0.45, "Vzz_axis": "at 40° to its shortest bond (to Nb)", "isotope": "93Nb", "quadrupole_coupling_size_MHz": 2.45, "highest_NQR_line_MHz": 0.402}, "Nb6": {"Vzz_1e21_V_per_m2": -2.02, "asymmetry": 0.84, "Vzz_axis": "at 54° to its shortest bond (to Mo)", "isotope": "93Nb", "quadrupole_coupling_size_MHz": 15.6, "highest_NQR_line_MHz": 2.45}, "W": {"Vzz_1e21_V_per_m2": 2.41, "asymmetry": 0.02}, "Mo": {"Vzz_1e21_V_per_m2": 1.62, "asymmetry": 0.07, "isotope": "95Mo", "quadrupole_coupling_size_MHz": 0.864, "highest_NQR_line_MHz": 0.259}}}, "ground_state": {"method": "r²SCAN", "program": "dft", "energy_above_hull_meV_per_atom": 8, "magnetic_order": "none"}, "notes_on_the_results": {"notes": ["At Nb1, a coarser mesh of k-points changes the gradient by 23%.", "At Nb2, a coarser mesh of k-points changes the gradient by 21%.", "At Nb3, a coarser mesh of k-points changes the gradient by 21%.", "At Nb5, a coarser mesh of k-points changes the gradient by 21%.", "At Nb6, a coarser mesh of k-points changes the gradient by 11%.", "By Löwdin's projections, Nb2's d orbitals hold 4.31 electrons, and dxy + dx²−y² − (dxz + dyz)/2 − dz² is +0.05, with z along the axis of Vzz; Nb4's d orbitals hold 4.29 electrons, and dxy + dx²−y² − (dxz + dyz)/2 − dz² is +0.01, with z along the axis of Vzz; Nb6's d orbitals hold 4.33 electrons, and dxy + dx²−y² − (dxz + dyz)/2 − dz² is +0.01, with z along the axis of Vzz. These counts move charge from anions to cations, so they compare only between sites with like neighbours, and to about 0.03 electron. A positive imbalance makes Vzz more positive, but uneven p orbitals, which aren't counted, often outweigh it.", "At W and Mo, a coarser mesh of k-points may change the gradient by up to a quarter, or by 0.04 × 10²¹ V/m² where it is small.", "Where the asymmetry is near 1, Vzz's sign and axis say little."]}, "run_times": {"this_property": ["r²SCAN single point with electric field gradients, 2 runs (16 atoms): 13 s (360 k-points) and 22 s (847 k-points) on 16 vCPUs (Intel Xeon).", "r²SCAN single point (16 atoms, 800 k-points): 43 s on 16 vCPUs (AMD EPYC).", "Together these used 21 vCPU-minutes."]}}